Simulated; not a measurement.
{"molecule": "Rh(EtCp)(CO)2", "what": "The cross section and rate for the ionisation of dicarbonyl(ethylcyclopentadienyl)rhodium by electrons, with its polarisability, in the gas", "formula": "C9H9O2Rh", "ligands": {"EtCp": "ethylcyclopentadienyl", "CO": "carbonyl"}, "about": "Each species is calculated as one molecule in vacuum, in its lowest form found. Molecules are chosen to fill series, and some have never been made.", "series": ["The ions of M(EtCp)(CO)2, in the gas", "The ions of Rh(CO)2X, in the gas", "The ions of Rh(EtCp)(CO)ₙ, in the gas"], "method": {"structure": "The lowest form found of the neutral, a singlet, from starts that the learned potential OrbMol-v2 proposed. It was relaxed in ωB97X-D3(BJ), in PySCF.", "cross_section": "The binary-encounter-Bethe (BEB) model of Kim and Rudd (Phys. Rev. A 50, 3954), a formula with no fitted constant, on the binding and kinetic energies of Hartree–Fock orbitals from PySCF 2.15.1. Those are in def2-TZVP. The level with the largest share (96%) of the orbital that ωB97X-D3(BJ)'s ion lacks is moved to ωB97M-V's vertical ionisation energy, as is any that lies above that, and the others keep Hartree–Fock's energies, which are often too deep. The rates depend strongly on those levels, so they're rougher than the peak. It's the total over all the ions that a collision gives, but leaves out excitation followed by autoionisation. Orbitals of like energies are listed together. Atoms beyond Ne have that basis uncontracted, and SBKJC core potentials, after Huo and Kim (Chem. Phys. Lett. 319, 576). Ionisation from those cores is left out.", "on_G₀W₀'s_levels": "The same sum, on ωB97X-D3(BJ)'s orbitals in that basis, with their binding energies from PySCF's G₀W₀ (density-fitted, by analytic continuation), and with no level moved. Each estimates a band of the photoelectron spectrum, without spin–orbit coupling, though beyond about 20 eV a real band often breaks up into satellites. Levels that DFT puts deeper than 40 eV only keep DFT's energies, and are marked so. A level's make-up is Löwdin's, in the free atoms' orbitals.", "dipole_and_polarisability": "ωB97M-V without its VV10 term, in PySCF, with all electrons in x2c-TZVPPall and diffuse functions. The polarisability is the electronic part alone, from the dipole in small static fields."}, "checks_against_measurements": ["On 1 measured peak cross section of a transition metal's compound, BEB on Hartree–Fock's levels is off by 0.30 Å² (2.0%), but that is too few to judge. BEB on G₀W₀'s levels is off by 9.7%.", "The rates, and the cross sections away from the peak, aren't checked.", "On 23 measured first photoelectron bands of transition metals' compounds (mostly closed shells), G₀W₀ is off by a mean of 0.25 eV (2.6%) and at most 0.7 eV, which passes the limit of 5% that was set beforehand. Their deeper levels aren't checked.", "On 16 measured polarisabilities (of hydrides, halides, three metallocenes and OsO4), ωB97M-V is off by a mean of 0.31 Å³ (3.6%), which passes the limit of 6% that was set beforehand, as do its trends. It had no case like this one, so this counts as unchecked."], "vertical_ionisation_energy_eV": {"ωB97M-V": 7.45, "PBE0-D3(BJ)": 7.42, "r²SCAN-D4": 7.42, "B2GP-PLYP-D3(BJ)": 7.49}, "Hartree–Fock_orbitals_[binding_eV,kinetic_eV,electrons]": [[7.6, 39.9, 2, "moved to the ionisation energy"], [9.6, 35.0, 2], [10.4, 66.9, 2], [11.4, 70.2, 2], [11.8, 55.5, 2], [12.1, 65.1, 2], [13.5, 33.9, 4], [13.8, 35.4, 2], [14.6, 31.5, 2], [14.7, 35.8, 2], [15.1, 34.5, 2], [15.6, 34.1, 2], [16.1, 31.3, 2], [16.8, 39.3, 2], [17.0, 43.3, 2], [17.4, 51.1, 6], [17.7, 52.6, 2], [18.4, 49.2, 2], [18.9, 32.1, 2], [20.1, 33.3, 2], [20.6, 35.6, 2], [21.8, 67.2, 4], [23.2, 35.9, 2], [26.0, 40.0, 2], [26.6, 41.3, 2], [28.8, 36.4, 2], [32.4, 38.1, 2], [40.8, 77.4, 4], [64.8, 64.8, 6], [102.2, 43.2, 2], [306.8, 436.0, 18], [561.8, 794.4, 4]], "BEB_cross_section_Å²": {"8 eV": 0.124, "10 eV": 0.649, "12 eV": 1.52, "15 eV": 3.45, "20 eV": 8.04, "30 eV": 16.0, "50 eV": 23.1, "70 eV": 25.1, "100 eV": 25.0, "200 eV": 20.5, "500 eV": 12.4, "1000 eV": 7.61}, "its_peak": {"eV": 82, "Å²": 25.3}, "BEB_rate_coefficient_for_Maxwellian_electrons_m³_per_s": {"kT = 2 eV": {"value": 9e-16, "with_the_methods'_highest_and_lowest_ionisation_energies": [8.8e-16, 9.1e-16]}, "kT = 3 eV": {"value": 5.6e-15, "with_the_methods'_highest_and_lowest_ionisation_energies": [5.5e-15, 5.6e-15]}, "kT = 5 eV": {"value": 3.2e-14, "with_the_methods'_highest_and_lowest_ionisation_energies": [3.2e-14, 3.2e-14]}, "kT = 10 eV": {"value": 1.6e-13, "with_the_methods'_highest_and_lowest_ionisation_energies": [1.6e-13, 1.6e-13]}}, "on_G₀W₀'s_levels": {"G₀W₀_levels_[binding_eV,kinetic_eV,electrons,make-up]": [[7.4, 46.6, 2, "64% C 2p, 24% Rh 4d"], [8.3, 65.5, 2, "79% Rh 4d"], [9.3, 69.4, 2, "84% Rh 4d"], [9.5, 38.6, 2, "72% C 2p"], [10.1, 67.3, 2, "71% Rh 4d"], [10.5, 51.7, 2, "46% Rh 4d, 45% C 2p"], [12.5, 34.4, 4, "65% C 2p, 31% H 1s"], [12.8, 35.0, 2, "76% C 2p"], [13.4, 35.0, 4, "76% C 2p"], [13.8, 35.4, 2, "73% C 2p"], [14.3, 35.0, 2, "67% C 2p, 24% H 1s"], [14.8, 32.7, 2, "69% C 2p, 22% H 1s"], [15.4, 44.8, 2, "41% O 2p, 41% C 2p"], [15.4, 50.4, 6, "55% O 2p, 34% C 2p"], [15.6, 54.4, 2, "35% O 2p, 27% C 2p"], [15.8, 47.8, 4, "38% C 2p, 35% O 2p"], [17.1, 33.6, 2, "59% C 2p, 20% H 1s"], [18.0, 33.6, 2, "50% C 2p, 24% H 1s"], [18.3, 37.1, 2, "49% C 2p, 24% C 2s"], [18.5, 68.5, 2, "45% O 2p, 23% C 2s"], [18.7, 60.3, 2, "33% O 2p, 28% C 2s"], [20.6, 36.8, 2, "37% C 2s, 31% C 2p"], [22.7, 41.6, 4, "53% C 2s, 29% C 2p"], [24.9, 37.2, 2, "59% C 2s, 20% C 2p"], [27.3, 38.7, 2, "64% C 2s, 24% C 2p"], [34.3, 78.5, 4, "57% O 2s"], [56.9, 65.3, 4, "98% Rh 4p", "DFT's"], [57.6, 64.8, 2, "97% Rh 4p", "DFT's"], [90.5, 43.9, 2, "95% Rh 4s", "DFT's"], [280.8, 435.5, 18, "99% C 1s", "DFT's"], [524.9, 793.7, 4, "100% O 1s", "DFT's"]], "BEB_cross_section_Å²": {"8 eV": 0.122, "10 eV": 0.889, "12 eV": 2.27, "15 eV": 4.99, "20 eV": 11.1, "30 eV": 20.3, "50 eV": 28.0, "70 eV": 29.8, "100 eV": 29.4, "200 eV": 23.8, "500 eV": 14.2, "1000 eV": 8.69}, "its_peak": {"eV": 78, "Å²": 29.9}, "BEB_rate_coefficient_for_Maxwellian_electrons_m³_per_s": {"kT = 2 eV": 1.3e-15, "kT = 3 eV": 7.8e-15, "kT = 5 eV": 4.4e-14, "kT = 10 eV": 2.1e-13}, "agreement": "Its first level, at 7.40 eV, is 1% below ωB97M-V's vertical ionisation energy. Its peak is 18% above that on Hartree–Fock's levels, and its rate at kT = 3 eV is 40% above theirs."}, "in_ωB97M-V": {"dipole_moment_D": 2.68, "mean_polarisability_Å³": 20.8}, "atoms_in_ωB97X-D3(BJ)_Å": "Rh 0.000 0.000 0.000; C 1.099 -0.697 1.871; C 1.050 -1.767 0.891; C 2.261 -2.453 0.313; C 2.040 -3.073 -1.065; C -0.313 -2.144 0.724; C -1.101 -1.228 1.484; C -0.217 -0.376 2.247; H 2.011 -0.227 2.239; H 2.580 -3.236 1.024; H 3.089 -1.727 0.272; H 2.964 -3.546 -1.433; H 1.729 -2.310 -1.796; H 1.259 -3.848 -1.038; H -0.692 -2.940 0.087; H -2.188 -1.234 1.558; H -0.523 0.395 2.952; C 1.221 0.596 -1.276; O 1.990 0.939 -2.052; C -1.326 1.122 -0.686; O -2.149 1.802 -1.099", "run_times": ["ωB97X-D3(BJ) relaxations of a neutral species, with its vibrations, and its single points in four functionals and with spin–orbit coupling, and its ions at that structure, its Hartree–Fock orbitals and its dipole in small fields, in PySCF (21 atoms): 1,647 s on 16 vCPUs (AMD EPYC).", "ωB97X-D3(BJ) single points of a neutral and its cation, with the neutral's Hartree–Fock orbitals and G0W0 levels, in PySCF (21 atoms): 346 s on 16 vCPUs (AMD EPYC)."]}